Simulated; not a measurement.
{"formula": "C15H17ClN2O", "space_group": "P-1", "property": "effective masses", "method": {"name": "r²SCAN+rVV10 without spin–orbit coupling or phonons, as the bare bands' conductivity masses, averaged over each edge's carriers at 300 K", "program": "The DFT code and BoltzTraP2 26.3.1"}, "notes": ["A carrier's mass is the harmonic mean over directions.", "The distance to the next band is the least at one k-point, among the states within 0.1 eV of the edge.", "A density-of-states mass gives the effective density of states at 300 K, and can lie under the conductivity mass where a band isn't parabolic.", "Values are capped at 50 mₑ. A heavier mass is only rough, and the interpolation's noise can make it far too light.", "Coordinates of k are in the reciprocal axes of the conventional cell."], "caution": "The crystal's structure or ground state is in some doubt; see the notes after the results.", "structure": {"cell": {"a": 6.856, "b": 9.371, "c": 11.215, "alpha": 67.72, "beta": 82.97, "gamma": 76.04}, "sites": [["C", "2i", 0.0449, 0.0681, 0.1968], ["C", "2i", 0.1205, 0.8935, 0.2445], ["C", "2i", 0.1588, 0.8174, 0.1568], ["C", "2i", 0.1772, 0.6463, 0.5837], ["C", "2i", 0.1912, 0.6696, 0.4547], ["C", "2i", 0.2239, 0.4732, 0.8122], ["C", "2i", 0.2273, 0.4953, 0.6807], ["C", "2i", 0.2351, 0.6588, 0.1768], ["C", "2i", 0.2546, 0.5362, 0.4166], ["C", "2i", 0.2698, 0.6104, 0.0623], ["C", "2i", 0.2788, 0.3238, 0.9035], ["C", "2i", 0.2893, 0.3622, 0.6428], ["C", "2i", 0.2995, 0.3882, 0.5098], ["C", "2i", 0.3367, 0.1921, 0.8657], ["C", "2i", 0.3427, 0.2105, 0.7375], ["H", "2i", 0.1149, 0.9047, 0.7754], ["H", "2i", 0.0614, 0.1189, 0.0924], ["H", "2i", 0.1212, 0.9042, 0.4194], ["H", "2i", 0.1291, 0.7486, 0.6115], ["H", "2i", 0.1276, 0.123, 0.2387], ["H", "2i", 0.1253, 0.6007, 0.0374], ["H", "2i", 0.1334, 0.8932, 0.0572], ["H", "2i", 0.1816, 0.5762, 0.8394], ["H", "2i", 0.2804, 0.3071, 1.0046], ["H", "2i", 0.3085, 0.0753, 0.4301], ["H", "2i", 0.3171, 0.9507, 0.5692], ["H", "2i", 0.3408, 0.4324, 0.2827], ["H", "2i", 0.3479, 0.2874, 0.4797], ["H", "2i", 0.3722, 0.4957, 0.0834], ["H", "2i", 0.3278, 0.6982, 0.9791], ["H", "2i", 0.378, 0.0749, 0.9381], ["H", "2i", 0.3896, 0.1084, 0.709], ["O", "2i", 0.2244, 0.019, 0.5007], ["N", "2i", 0.1433, 0.8275, 0.3714], ["N", "2i", 0.2796, 0.5411, 0.2888], ["Cl", "2i", 0.4837, 0.2004, 0.2669]], "relaxed_in": "r²SCAN+rVV10", "starting_structure": "a measured one from the Crystallography Open Database"}, "values": {"electron_mass_mₑ": 15, "electron_masses_by_direction_mₑ": {"at 6° from a": 6.6, "at 8° from the normal to the ab plane": 27, "at 15° from b": "over 50"}, "electron_density_of_states_mass_mₑ": 10, "effective_density_of_conduction_states_at_300_K_per_cm3": 8.4e+20, "conduction_bottom_at": "Γ", "distance_to_the_next_conduction_band_eV": 0.04, "hole_mass_mₑ": 4.2, "hole_masses_by_direction_mₑ": {"along a": 1.6, "at 19° from [01−1]": 19, "at 13° from [1−1−1]": "over 50"}, "hole_density_of_states_mass_mₑ": 5.0, "effective_density_of_valence_states_at_300_K_per_cm3": 2.8e+20, "valence_top_at": "zone-boundary point k = (0, 0.5, 0.5)", "distance_to_the_next_valence_band_eV": 0.4}, "ground_state": {"method": "r²SCAN+rVV10", "program": "dft", "energy_above_hull_meV_per_atom": 143, "magnetic_order": "none"}, "notes_on_the_results": {"notes": ["Electrons, whose edge lies at Γ: 6.62 mₑ at 6° from a, 27.0 at 8° from the normal to the ab plane and 90 at 15° from b, with a harmonic mean of 15.1. Their density-of-states mass, with all bands and valleys, is 10.4 mₑ. At the edge's own wavevector, the next band lies 0.37 eV higher. Among the states within 0.1 eV of the edge, that vertical distance falls to about 0.04 eV.", "Holes, whose edge lies at the zone-boundary point k = (0, 0.5, 0.5): 1.57 mₑ along a, 19.4 at 19° from [01−1] and 57 at 13° from [1−1−1], with a harmonic mean of 4.24. Their density-of-states mass, with all bands and valleys, is 5.04 mₑ. At the edge's own wavevector, the next band lies 0.47 eV lower. Among the states within 0.1 eV of the edge, that vertical distance falls to about 0.40 eV.", "The remaining notes are on the crystal's structure and ground state.", "Its volume ends 6% smaller than in the measured structure from which it began. The calculation leaves out thermal and zero-point expansion.", "In our tests on crystals of molecules, so narrow a gap in r²SCAN+rVV10 was typically 25 to 40% narrower than HSE06's, which may itself be too narrow."], "on_the_method": {"known_error": "We have no test on crystals of molecules or on bands as narrow as its electrons' and holes', whose masses depend strongly on the functional, and whose real carriers often hop as small polarons."}}, "run_times": {"this_property": ["r²SCAN+rVV10 single point with band energies, 5 runs (72 atoms, 18 k-points): from 13 s (bands at 20 k-points) to 90 s (bands at 320 k-points) on 16 vCPUs, summing to 3.3 min.", "BoltzTraP2, band interpolation and Boltzmann transport (72 atoms, 4 bands, 323 irreducible k-points): 3 s on 4 vCPUs (Intel Xeon).", "Together these used 53 vCPU-minutes."]}}